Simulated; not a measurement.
{"formula": "Na2SrSnS4", "space_group": "R3c", "property": "band gap under pressure", "method": {"name": "r²SCAN, from cells of slightly less and more volume with the shape and atoms relaxed, at 0 K", "program": "dft", "known_error": "In our tests of r²SCAN on nine mostly stiff crystals without moments, the gap's dE/d ln V was on average 1.0 eV from the measured one and its dE/dP 7 meV per GPa, though a soft crystal's error per GPa can be many times that."}, "notes": ["The slopes leave out spin–orbit coupling, which can change them.", "The remaining notes are on the crystal's structure and ground state.", "The gap in r²SCAN is typically 20 to 30% too narrow, by our tests."], "caution": "Some of these results are doubtful; see the notes after them.", "structure": {"cell": {"a": 23.924, "c": 7.146}, "sites": [["Na", "18b", 0.0041, 0.4636, 0], ["Na", "18b", 0.0682, 0.359, 0.8117], ["Sr", "18b", 0.1444, 0.011, 0.2661], ["Sn", "18b", 0.003, 0.191, 0.7658], ["S", "18b", 0.0039, 0.2589, 0.5167], ["S", "18b", 0.0088, 0.0999, 0.6562], ["S", "18b", 0.0786, 0.2557, 0.0003], ["S", "18b", 0.1882, 0.4269, 0.6158]], "relaxed_in": "r²SCAN", "starting_structure": "a measured one from the Crystallography Open Database"}, "values": {"gap_slope_with_pressure_meV_per_GPa": 20.5, "gap_slope_with_log_volume_eV": -0.62, "least_direct_gap_slope_with_log_volume_eV": -0.6, "hydrostatic_bulk_modulus_GPa": 30.2}, "ground_state": {"method": "r²SCAN", "program": "dft", "energy_above_hull_meV_per_atom": 19, "band_gap_eV": 2.77, "band_gap_with_spin_orbit_eV": 2.77, "magnetic_order": "none"}, "notes_on_the_results": {"notes": ["With 2% less and more volume (steps of 0.02 in ln V), and the shape and atoms relaxed, the pressure changes by +0.63 and −0.58 GPa, which is a bulk modulus of 30.2 GPa. Each 1% of volume changes a by 0.38% and c by 0.25%.", "The r²SCAN gap changes by +12 meV when squeezed and by −13 meV when stretched, so dE/d ln V is −0.62 eV and dE/dP is 20.5 meV per GPa.", "The least direct gap changes by +12 meV when squeezed and by −12 meV when stretched, so its dE/d ln V is −0.60 eV and its dE/dP is 19.9 meV per GPa.", "A slope of under 1 eV in the volume is within the method's error, so even its sign is unsure."]}, "run_times": {"this_property": ["r²SCAN relaxation in a fixed cell, 5 runs (48 atoms, 54 k-points): from 46 s (3 steps) to 3.1 min (5 steps) on 16 vCPUs, summing to 8.0 min.", "r²SCAN single point with band energies, 3 runs (48 atoms, 8 k-points, bands at 8 k-points): 21 to 54 s each on 16 vCPUs (Intel Xeon), summing to 1.8 min.", "Together these used 2.6 vCPU-hours."]}}